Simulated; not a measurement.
{"material": "HfOs on AlGaAs₂(001)", "family": "metallic compounds on III–V and II–VI semiconductors", "design": {"semiconductor": "AlGaAs2", "face": "(001)", "contact": "HfOs"}, "name": "HfOs on AlGaAs₂(001)", "semiconductor": "AlGaAs2", "semiconductor_face": "(001)", "contact": "HfOs", "contact_structure": "relaxed from COD 1523505", "contact_space_group": "Pm-3m", "spin": "none, so any magnetic order is left out", "terminating_element": null, "segregated_element": null, "method": "Periodic cells of alternating semiconductor and contact, each with two interfaces and its own orientation of the contact, which takes the strain. The learned potential PET-MAD chose each cell's endings and arrangement. Our DFT code then relaxed all but the semiconductor's middle in r²SCAN (PAW, 480 eV). A barrier joins r²SCAN's Fermi level to the bulk's HSE06 band edges through the electrostatic potential in that middle, with spin–orbit coupling in the valence edge. It and the interface energy are means of the cell's two interfaces. The interface energy is against the bulk semiconductor and the strained contact, whose strain energy is the learned potential's, at the chemical potentials given, which are in the middle of any range that is left free, and against the pure element for any added atoms. That with no reservoir has each cell at the potentials that favour it least, of those that the two crystals allow with the difference between the two mixed elements held as given. A relaxation has settled once its forces are under 0.12 eV/Å and the next step promises under 0.03 eV, or once they are under 0.35 eV/Å and two steps have gained under 0.03 eV.", "check_against_measurements": {"summary": "This method failed its comparison with measurements on such contacts. Against 47 published barriers of cleanly laid contacts on III–V crystals, nearly all pure metals and two on an antimony-covered face, it was 0.30 eV off (root mean square), and 0.19 eV too low on average. The difference between two contacts on one crystal was 0.22 eV off, which is worse than the 0.17 eV of predicting none, though the difference between two semiconductors under one metal did beat that. These compounds, the ordered alloys and interface energies are unchecked. So these values are this method's, and aren't known to be a real contact's.", "properties": {}}, "notes": ["arsenic's chemical potential is against its layers as r²SCAN relaxed them, which lie much further apart than in grey arsenic", "every interface is clean and at 0 K; the search lets the outer 3 to 4 Å of each crystal mix, which for a reactive metal can take up most or all of the contact, as that may be only 11 Å thick", "the search is short and can miss the lowest arrangement, and the barriers have no image lowering or band bending", "the k-mesh is shifted to leave out the zone's centre, so states at a band's very edge aren't sampled; a negative barrier means that the Fermi level lies in the band, and its size is rough", "VASP supplied the band edges' small steps from the k-mesh to the true extrema, and the spin–orbit shift", "the two mixed elements' chemical potentials differ as the energies of formation of AlAs and GaAs do, or as nearly as the contact allows", "AlGaAs₂ is an ordered crystal, which stands for the alloy with equal parts", "a parent compound's calculated gap is 0.2 to 0.4 eV too narrow, so this crystal's is probably narrower than the real alloy's"], "caution": "Some of these results are doubtful; see the notes after them.", "electron_barrier_eV": 0.85, "hole_barrier_eV": 0.89, "hse06_band_gap_eV": 1.74, "interface_energy_J_per_m2": 1.06, "interface_energy_with_no_reservoir_J_per_m2": 1.87, "values_are": "means over the cells", "cells_without_a_result": 0, "barrier_standard_error_eV": 0.1, "barrier_standard_error_is": "from the 0.14 eV by which such a contact's cells usually scatter", "chemical_potentials_against_the_elements_eV": {"Al": -0.79, "Ga": -0.45, "As": -0.45, "Hf": -0.77, "Os": -0.77}, "cells": [{"contact_face": "(100)", "contact_strains_percent": [-2.2, -2.2], "area_angstrom2": 80.6, "formula": "Al20As45Ga20Hf41Os32", "electron_barrier_eV": 0.87, "hole_barrier_eV": 0.87, "interface_energy_J_per_m2": 0.91, "k_mesh": [4, 4, 1], "largest_force_eV_per_angstrom": 0.042, "relaxation_settled": true, "thickest_mixed_layer_angstrom": 0.6, "contact_atoms": 73, "contact_atoms_over_3.6_angstrom_from_the_semiconductors": 54, "structure_from_the_learned_potential": {"lattice_angstrom": [[4.015, 8.029, 0.0], [-8.029, 4.015, 0.0], [-3.019, -1.021, 40.149]], "species": ["Hf", "Hf", "Hf", "Hf", "Hf", "Hf", "Hf", "Hf", "Os", "Os", "Os", "Os", "Os", "Os", "Os", "Os", "Hf", "Hf", "Hf", "Hf", "Hf", "Hf", "Hf", "Hf", "As", "As", "As", "As", "As", "Al", "Al", "Al", "Al", "Al", "As", "As", "As", "As", "As", "Ga", "Ga", "Ga", "Ga", "Ga", "As", "As", "As", "As", "As", "Al", "Al", "Al", "Al", "Al", "As", "As", "As", "As", "As", "Ga", "Ga", "Ga", "Ga", "Ga", "As", "As", "As", "As", "As", "Al", "Al", "Al", "Al", "Al", "As", "As", "As", "As", "As", "Ga", "Ga", "Ga", "Ga", "Ga", "As", "As", "As", "As", "As", "Al", "Al", "Al", "Al", "Al", "As", "As", "As", "As", "As", "Ga", "Ga", "Ga", "Ga", "Ga", "Hf", "As", "As", "As", "As", "As", "Hf", "Hf", "Hf", "Hf", "Hf", "Hf", "Hf", "Hf", "Os", "Os", "Os", "Os", "Os", "Os", "Os", "Os", "Hf", "Hf", "Hf", "Hf", "Hf", "Hf", "Hf", "Hf", "Os", "Os", "Os", "Os", "Os", "Os", "Os", "Os", "Hf", "Hf", "Hf", "Hf", "Hf", "Hf", "Hf", "Hf", "Os", "Os", "Os", "Os", "Os", "Os", "Os", "Os"], "cartesian_positions_angstrom": [[-2.007, 7.013, -16.817], [2.036, 5.042, -16.817], [-2.973, 10.036, -16.805], [-5.027, 6.033, -16.804], [-0.973, 4.005, -16.797], [1.001, 8.05, -16.798], [-0.002, 0.986, -16.788], [-3.985, 3.039, -16.787], [-1.024, 9.059, -15.146], [1.047, 2.99, -15.147], [-3.022, 5.006, -15.14], [3.046, 7.044, -15.141], [-6.01, 4.018, -15.129], [-4.002, 8.033, -15.083], [0.012, 6.025, -15.079], [-1.995, 2.01, -15.026], [-2.099, 6.869, -13.535], [2.12, 5.178, -13.539], [0.782, 8.121, -13.471], [-0.755, 3.927, -13.467], [-2.783, 9.948, -13.416], [-5.226, 6.115, -13.414], [-3.906, 3.259, -13.393], [-0.09, 0.762, -13.389], [-6.016, 4.019, -11.56], [1.747, 3.857, -11.344], [-1.755, 8.202, -11.344], [2.278, 8.006, -11.303], [-2.27, 4.059, -11.31], [2.042, 5.962, -9.967], [-2.04, 6.098, -9.965], [-2.005, 2.021, -9.921], [-6.077, 5.92, -9.897], [-1.952, 10.153, -9.895], [0.001, 6.027, -8.579], [-4.033, 6.052, -8.532], [-3.997, 10.017, -8.532], [-0.028, 1.992, -8.483], [-3.984, 2.032, -8.486], [0.012, 4.036, -7.108], [-0.008, 8.017, -7.108], [-3.995, 4.044, -7.083], [-4.032, 12.023, -7.082], [-4.013, 8.034, -7.081], [-6.02, 4.015, -5.674], [2.008, 4.022, -5.669], [1.993, 8.023, -5.669], [-1.99, 4.022, -5.67], [-2.004, 8.022, -5.67], [-2.007, 10.037, -4.256], [-6.022, 6.022, -4.256], [2.007, 6.022, -4.256], [-2.007, 2.007, -4.256], [-2.007, 6.022, -4.256], [0.0, 10.037, -2.844], [-4.015, 6.022, -2.844], [-4.015, 10.037, -2.844], [0.0, 2.007, -2.844], [0.0, 6.022, -2.844], [-4.015, 4.015, -1.422], [-4.015, 8.029, -1.422], [0.0, 0.0, -1.422], [0.0, 4.015, -1.422], [0.0, 8.029, -1.422], [-6.022, 4.015, 0.0], [2.007, 4.015, 0.0], [2.007, 8.029, 0.0], [-2.007, 4.015, 0.0], [-2.007, 8.029, 0.0], [-2.007, 10.037, 1.411], [-6.022, 6.022, 1.411], [2.007, 6.022, 1.411], [-2.007, 2.007, 1.411], [-2.007, 6.022, 1.411], [0.0, 10.037, 2.822], [-4.015, 6.022, 2.822], [-4.015, 10.037, 2.822], [0.0, 2.007, 2.822], [0.0, 6.022, 2.822], [-4.015, 4.015, 4.245], [-4.015, 8.029, 4.245], [0.0, 0.0, 4.245], [0.0, 4.015, 4.245], [0.0, 8.029, 4.245], [-6.022, 4.012, 5.702], [1.987, 4.02, 5.66], [2.003, 8.059, 5.679], [-2.003, 3.977, 5.679], [-1.987, 8.016, 5.659], [-1.941, 5.998, 7.046], [1.938, 6.038, 7.046], [-1.942, 10.001, 7.09], [-6.091, 6.052, 7.092], [-2.009, 2.004, 7.163], [-4.008, 9.947, 8.354], [-4.025, 6.087, 8.355], [-0.002, 6.016, 8.465], [-3.984, 2.051, 8.626], [-0.034, 1.942, 8.628], [-4.01, 8.016, 9.777], [-3.89, 11.846, 9.796], [-4.136, 4.188, 9.801], [-0.118, 2.693, 10.972], [0.125, 9.335, 10.973], [0.0, 6.016, 10.968], [-6.023, 7.947, 11.216], [-2.005, 8.1, 11.222], [-2.265, 4.587, 11.391], [2.265, 7.446, 11.388], [-6.024, 4.004, 11.505], [-5.241, 6.176, 13.334], [-2.786, 9.866, 13.341], [-3.946, 3.237, 13.356], [-0.068, 0.761, 13.356], [-0.84, 3.818, 13.48], [0.843, 8.207, 13.484], [-2.088, 6.763, 13.493], [2.09, 5.262, 13.491], [-4.012, 8.018, 15.05], [0.005, 6.01, 15.076], [-2.004, 1.996, 15.076], [-6.017, 4.003, 15.082], [1.041, 2.977, 15.108], [-1.035, 9.04, 15.112], [-3.03, 4.978, 15.169], [3.04, 7.042, 15.167], [-5.035, 6.024, 16.758], [-2.983, 10.012, 16.762], [-4.011, 3.024, 16.77], [0.008, 0.967, 16.77], [-2.014, 6.988, 16.783], [0.987, 8.039, 16.784], [2.025, 5.033, 16.779], [-0.976, 3.982, 16.784], [3.017, 7.014, 18.423], [-4.009, 8.016, 18.404], [-1.001, 9.02, 18.423], [0.005, 6.009, 18.407], [1.012, 2.998, 18.419], [-6.016, 4.001, 18.415], [-3.006, 5.003, 18.427], [-2.002, 1.994, 18.409], [2.02, 5.01, 20.059], [-5.016, 6.009, 20.057], [-2.006, 7.012, 20.064], [-0.991, 4.003, 20.061], [0.002, 0.989, 20.06], [-2.998, 10.025, 20.063], [-4.003, 3.001, 20.064], [1.004, 8.018, 20.065], [3.017, 7.012, 21.712], [-4.007, 8.016, 21.706], [-0.998, 9.019, 21.726], [0.005, 6.01, 21.706], [1.01, 2.997, 21.715], [-6.015, 3.999, 21.709], [-3.005, 5.004, 21.727], [-2.003, 1.992, 21.708]]}, "structure_relaxed_in_r2scan": {"lattice_angstrom": [[4.015, 8.029, 0.0], [-8.029, 4.015, 0.0], [-3.017, -1.017, 40.183]], "species": ["Hf", "Hf", "Hf", "Hf", "Hf", "Hf", "Hf", "Hf", "Os", "Os", "Os", "Os", "Os", "Os", "Os", "Os", "Hf", "Hf", "Hf", "Hf", "Hf", "Hf", "Hf", "Hf", "As", "As", "As", "As", "As", "Al", "Al", "Al", "Al", "Al", "As", "As", "As", "As", "As", "Ga", "Ga", "Ga", "Ga", "Ga", "As", "As", "As", "As", "As", "Al", "Al", "Al", "Al", "Al", "As", "As", "As", "As", "As", "Ga", "Ga", "Ga", "Ga", "Ga", "As", "As", "As", "As", "As", "Al", "Al", "Al", "Al", "Al", "As", "As", "As", "As", "As", "Ga", "Ga", "Ga", "Ga", "Ga", "As", "As", "As", "As", "As", "Al", "Al", "Al", "Al", "Al", "As", "As", "As", "As", "As", "Ga", "Ga", "Ga", "Ga", "Ga", "Hf", "As", "As", "As", "As", "As", "Hf", "Hf", "Hf", "Hf", "Hf", "Hf", "Hf", "Hf", "Os", "Os", "Os", "Os", "Os", "Os", "Os", "Os", "Hf", "Hf", "Hf", "Hf", "Hf", "Hf", "Hf", "Hf", "Os", "Os", "Os", "Os", "Os", "Os", "Os", "Os", "Hf", "Hf", "Hf", "Hf", "Hf", "Hf", "Hf", "Hf", "Os", "Os", "Os", "Os", "Os", "Os", "Os", "Os"], "cartesian_positions_angstrom": [[-2.006, 7.018, -16.823], [2.027, 5.034, -16.824], [-2.993, 10.044, -16.806], [-5.015, 6.024, -16.806], [-0.983, 4.008, -16.802], [1.003, 8.045, -16.802], [0.002, 1.002, -16.792], [-3.997, 3.022, -16.792], [-1.017, 9.058, -15.137], [1.037, 2.994, -15.137], [-3.018, 5.012, -15.122], [3.038, 7.04, -15.125], [-6.012, 4.019, -15.13], [-4.004, 8.034, -15.132], [0.01, 6.026, -15.101], [-1.997, 2.011, -15.076], [-2.074, 6.997, -13.575], [2.094, 5.057, -13.574], [0.887, 8.086, -13.506], [-0.865, 3.965, -13.503], [-2.848, 10.023, -13.429], [-5.163, 6.044, -13.429], [-3.952, 3.198, -13.413], [-0.045, 0.822, -13.411], [-6.014, 4.018, -11.552], [1.722, 3.858, -11.318], [-1.722, 8.191, -11.315], [2.32, 8.039, -11.285], [-2.308, 4.011, -11.286], [2.047, 5.972, -9.978], [-2.043, 6.076, -9.977], [-2.005, 2.01, -9.889], [-6.071, 5.913, -9.882], [-1.955, 10.151, -9.881], [0.002, 6.024, -8.581], [-4.026, 6.04, -8.522], [-4.0, 10.022, -8.522], [-0.017, 1.99, -8.46], [-3.994, 2.029, -8.46], [0.02, 4.04, -7.107], [-0.017, 8.008, -7.107], [-3.991, 4.039, -7.072], [-4.037, 12.023, -7.071], [-4.013, 8.031, -7.086], [-6.021, 4.015, -5.671], [2.012, 4.023, -5.667], [1.984, 8.021, -5.666], [-1.982, 4.024, -5.666], [-2.01, 8.021, -5.667], [-2.007, 10.037, -4.256], [-6.022, 6.022, -4.256], [2.007, 6.022, -4.256], [-2.007, 2.007, -4.256], [-2.007, 6.022, -4.256], [0.0, 10.037, -2.844], [-4.015, 6.022, -2.844], [-4.015, 10.037, -2.844], [0.0, 2.007, -2.844], [0.0, 6.022, -2.844], [-4.015, 4.015, -1.422], [-4.015, 8.029, -1.422], [0.0, 0.0, -1.422], [0.0, 4.015, -1.422], [0.0, 8.029, -1.422], [-6.022, 4.015, 0.0], [2.007, 4.015, 0.0], [2.007, 8.029, 0.0], [-2.007, 4.015, 0.0], [-2.007, 8.029, 0.0], [-2.007, 10.037, 1.411], [-6.022, 6.022, 1.411], [2.007, 6.022, 1.411], [-2.007, 2.007, 1.411], [-2.007, 6.022, 1.411], [0.0, 10.037, 2.822], [-4.015, 6.022, 2.822], [-4.015, 10.037, 2.822], [0.0, 2.007, 2.822], [0.0, 6.022, 2.822], [-4.015, 4.015, 4.245], [-4.015, 8.029, 4.245], [0.0, 0.0, 4.245], [0.0, 4.015, 4.245], [0.0, 8.029, 4.245], [-6.022, 4.013, 5.686], [1.99, 4.017, 5.648], [2.006, 8.069, 5.67], [-2.006, 3.971, 5.67], [-1.99, 8.023, 5.648], [-1.959, 5.997, 7.03], [1.96, 6.042, 7.03], [-1.917, 10.007, 7.085], [-6.112, 6.046, 7.085], [-2.007, 2.004, 7.174], [-3.99, 9.943, 8.332], [-4.039, 6.106, 8.333], [0.0, 6.02, 8.415], [-3.979, 2.066, 8.63], [-0.035, 1.938, 8.63], [-4.014, 8.025, 9.773], [-3.878, 11.832, 9.78], [-4.148, 4.216, 9.781], [-0.134, 2.666, 11.001], [0.137, 9.365, 11.002], [0.002, 6.015, 10.909], [-6.017, 7.919, 11.214], [-2.009, 8.125, 11.214], [-2.202, 4.537, 11.341], [2.207, 7.491, 11.341], [-6.02, 4.008, 11.504], [-5.214, 6.092, 13.382], [-2.807, 9.95, 13.382], [-3.964, 3.168, 13.357], [-0.043, 0.832, 13.358], [-0.901, 3.854, 13.506], [0.907, 8.175, 13.506], [-2.088, 6.852, 13.519], [2.096, 5.175, 13.52], [-4.011, 8.022, 15.076], [0.004, 6.013, 15.07], [-2.004, 1.999, 15.09], [-6.018, 4.006, 15.091], [1.031, 2.986, 15.106], [-1.024, 9.042, 15.107], [-3.042, 4.993, 15.133], [3.051, 7.035, 15.132], [-5.026, 6.017, 16.768], [-2.996, 10.024, 16.769], [-4.014, 3.015, 16.77], [0.008, 0.983, 16.769], [-2.017, 6.998, 16.783], [0.994, 8.031, 16.785], [2.024, 5.03, 16.782], [-0.986, 3.996, 16.784], [3.014, 7.022, 18.424], [-4.01, 8.021, 18.418], [-1.002, 9.022, 18.425], [0.004, 6.014, 18.417], [1.01, 3.005, 18.423], [-6.018, 4.006, 18.427], [-3.006, 5.005, 18.427], [-2.004, 1.998, 18.418], [2.018, 5.012, 20.078], [-5.019, 6.012, 20.074], [-2.009, 7.016, 20.08], [-0.996, 4.006, 20.075], [0.0, 0.993, 20.077], [-3.002, 10.03, 20.079], [-4.007, 3.002, 20.078], [1.005, 8.02, 20.081], [3.016, 7.016, 21.731], [-4.011, 8.021, 21.732], [-1.0, 9.024, 21.741], [0.002, 6.017, 21.73], [1.008, 3.003, 21.731], [-6.016, 4.002, 21.735], [-3.008, 5.01, 21.738], [-2.003, 1.998, 21.732]]}}, {"contact_face": "(111)", "contact_strains_percent": [5.0, 1.0], "area_angstrom2": 96.7, "formula": "Al24As54Ga25Hf35Os27", "electron_barrier_eV": 0.84, "hole_barrier_eV": 0.9, "interface_energy_J_per_m2": 1.21, "k_mesh": [4, 2, 1], "largest_force_eV_per_angstrom": 0.091, "relaxation_settled": true, "thickest_mixed_layer_angstrom": 1.6, "contact_atoms": 62, "contact_atoms_over_3.6_angstrom_from_the_semiconductors": 29, "structure_from_the_learned_potential": {"lattice_angstrom": [[-8.029, 0.0, 0.0], [-4.015, -12.044, 0.0], [-0.086, -0.702, 36.224]], "species": ["Os", "Os", "Os", "Os", "Os", "Hf", "Hf", "Hf", "Hf", "Hf", "Os", "Os", "Os", "Os", "Ga", "Hf", "Hf", "Hf", "Hf", "Hf", "As", "As", "As", "As", "As", "As", "Al", "Al", "Al", "Al", "Al", "Al", "As", "As", "As", "As", "As", "As", "Ga", "Ga", "Ga", "Ga", "Ga", "Ga", "As", "As", "As", "As", "As", "As", "Al", "Al", "Al", "Al", "Al", "Al", "As", "As", "As", "As", "As", "As", "Ga", "Ga", "Ga", "Ga", "Ga", "Ga", "As", "As", "As", "As", "As", "As", "Al", "Al", "Al", "Al", "Al", "Al", "As", "As", "As", "As", "As", "As", "Ga", "Ga", "Ga", "Ga", "Ga", "Ga", "As", "As", "As", "As", "As", "As", "Al", "Al", "Al", "Al", "Al", "Al", "As", "As", "As", "As", "As", "As", "Ga", "Ga", "Ga", "Ga", "Ga", "Ga", "As", "As", "As", "Hf", "As", "As", "Hf", "Hf", "Hf", "Hf", "As", "Os", "Os", "Os", "Hf", "Hf", "Hf", "Hf", "Hf", "Os", "Os", "Os", "Os", "Os", "Hf", "Hf", "Hf", "Hf", "Hf", "Os", "Os", "Os", "Os", "Os", "Hf", "Hf", "Hf", "Hf", "Hf", "Os", "Os", "Os", "Os", "Os", "Hf", "Hf", "Hf", "Hf", "Hf"], "cartesian_positions_angstrom": [[-3.884, -10.935, -15.529], [-3.869, -1.367, -15.537], [-7.849, -8.522, -15.443], [-7.854, -3.73, -15.533], [-3.926, -6.126, -15.414], [-1.2, -1.303, -14.659], [-9.236, -11.012, -14.63], [-9.278, -6.135, -14.612], [-5.176, -8.585, -14.508], [-5.181, -3.7, -14.534], [-6.59, -1.284, -13.81], [-6.589, -11.041, -13.806], [-2.53, -3.718, -13.812], [-10.577, -8.575, -13.772], [-6.641, -6.168, -13.702], [-7.931, -8.873, -12.79], [-7.906, -3.542, -12.856], [-3.852, -1.362, -12.805], [-3.873, -10.959, -12.834], [-3.764, -6.078, -12.629], [-5.692, -4.096, -11.426], [-5.781, -7.887, -11.495], [-5.944, -11.92, -11.406], [-5.873, -0.144, -11.445], [-10.065, -8.038, -11.362], [-2.066, -3.968, -11.353], [-5.946, -2.095, -9.939], [-5.986, -9.936, -9.948], [-10.076, -10.082, -9.96], [-2.052, -1.944, -9.938], [-2.044, -6.002, -9.928], [-6.006, -6.006, -9.925], [-8.035, -10.009, -8.573], [-8.02, -2.027, -8.589], [-8.045, -6.014, -8.551], [-4.001, -1.978, -8.466], [-4.013, -10.057, -8.501], [-4.02, -6.028, -8.474], [-8.046, -8.017, -7.11], [-8.041, -4.008, -7.112], [-8.021, -12.003, -7.087], [-8.023, -0.038, -7.108], [-4.005, -4.011, -7.064], [-4.004, -8.036, -7.069], [-10.028, -8.031, -5.666], [-1.995, -4.015, -5.666], [-6.034, -8.034, -5.682], [-6.034, -4.013, -5.679], [-10.036, -12.04, -5.679], [-6.01, -12.043, -5.678], [-10.037, -10.037, -4.256], [-2.007, -6.022, -4.256], [-6.022, -10.037, -4.256], [-6.022, -6.022, -4.256], [-6.022, -2.007, -4.256], [-2.007, -2.007, -4.256], [-8.029, -10.037, -2.844], [-8.029, -6.022, -2.844], [-4.015, -10.037, -2.844], [-4.015, -6.022, -2.844], [-4.015, -2.007, -2.844], [-8.029, -2.007, -2.844], [-8.029, -8.029, -1.422], [-8.029, -4.015, -1.422], [-4.015, -8.029, -1.422], [-4.015, -4.015, -1.422], [-8.029, -12.044, -1.422], [0.0, 0.0, -1.422], [-10.037, -8.029, 0.0], [-2.007, -4.015, 0.0], [-6.022, -8.029, 0.0], [-6.022, -4.015, 0.0], [-10.037, -12.044, 0.0], [-6.022, -12.044, 0.0], [-10.037, -10.037, 1.411], [-2.007, -6.022, 1.411], [-6.022, -10.037, 1.411], [-6.022, -6.022, 1.411], [-6.022, -2.007, 1.411], [-2.007, -2.007, 1.411], [-8.029, -10.037, 2.822], [-8.029, -6.022, 2.822], [-4.015, -10.037, 2.822], [-4.015, -6.022, 2.822], [-4.015, -2.007, 2.822], [-8.029, -2.007, 2.822], [-8.029, -8.029, 4.245], [-8.029, -4.015, 4.245], [-4.015, -8.029, 4.245], [-4.015, -4.015, 4.245], [-8.029, -12.044, 4.245], [0.0, 0.0, 4.245], [-10.043, -8.006, 5.706], [-1.99, -4.053, 5.666], [-6.036, -8.025, 5.704], [-6.034, -4.022, 5.676], [-10.043, -12.02, 5.656], [-5.999, -12.068, 5.679], [-6.023, -1.981, 7.032], [-1.893, -2.062, 7.055], [-6.012, -10.06, 7.067], [-10.102, -10.031, 7.067], [-6.068, -6.009, 7.125], [-9.994, -6.004, 7.148], [-3.955, -2.065, 8.337], [-8.07, -10.131, 8.463], [-4.031, -5.974, 8.494], [-7.952, -2.155, 8.539], [-4.048, -10.106, 8.577], [-8.023, -5.88, 8.664], [-8.027, -8.057, 9.696], [-4.376, -3.94, 9.877], [-4.176, -0.154, 9.788], [-4.066, -8.013, 9.832], [-0.239, -0.207, 9.891], [-6.794, -3.415, 10.606], [-9.963, -8.134, 11.338], [-6.08, -0.728, 11.362], [-6.002, -7.831, 11.428], [-8.246, -5.661, 11.563], [-2.457, -0.195, 11.551], [-2.457, -4.139, 11.536], [-4.025, -11.229, 12.506], [-7.923, -9.523, 12.517], [-4.093, -2.289, 12.556], [-3.847, -6.535, 12.61], [-6.251, -4.375, 13.107], [-9.29, -11.637, 13.484], [-5.247, -9.17, 13.514], [-9.275, -6.955, 13.549], [-6.62, -6.894, 14.229], [-10.611, -9.205, 14.305], [-6.611, -11.74, 14.292], [-2.355, -4.41, 14.277], [-6.703, -1.913, 14.275], [-3.942, -11.618, 15.176], [-3.916, -2.018, 15.157], [-7.922, -9.289, 15.22], [-3.872, -6.827, 15.223], [-7.904, -4.456, 15.191], [-5.193, -4.438, 15.94], [-1.242, -2.02, 16.076], [-9.287, -11.638, 16.155], [-5.274, -9.253, 16.171], [-9.24, -6.851, 16.199], [-6.598, -2.021, 16.953], [-6.603, -11.672, 17.028], [-10.621, -9.249, 17.05], [-6.577, -6.846, 17.009], [-2.568, -4.426, 16.998], [-3.937, -6.823, 17.954], [-7.898, -4.421, 17.91], [-3.93, -2.043, 17.919], [-3.946, -11.654, 17.957], [-7.945, -9.261, 17.982], [-5.27, -4.441, 18.822], [-1.254, -2.033, 18.832], [-9.293, -11.661, 18.897], [-5.286, -9.23, 18.933], [-9.292, -6.839, 18.933], [-10.649, -9.252, 19.78], [-6.599, -6.826, 19.72], [-2.612, -4.428, 19.724], [-6.61, -2.038, 19.742], [-6.624, -11.657, 19.754]]}, "structure_relaxed_in_r2scan": {"lattice_angstrom": [[-8.029, 0.0, 0.0], [-4.015, -12.044, 0.0], [-0.078, -0.772, 36.272]], "species": ["Os", "Os", "Os", "Os", "Os", "Hf", "Hf", "Hf", "Hf", "Hf", "Os", "Os", "Os", "Os", "Ga", "Hf", "Hf", "Hf", "Hf", "Hf", "As", "As", "As", "As", "As", "As", "Al", "Al", "Al", "Al", "Al", "Al", "As", "As", "As", "As", "As", "As", "Ga", "Ga", "Ga", "Ga", "Ga", "Ga", "As", "As", "As", "As", "As", "As", "Al", "Al", "Al", "Al", "Al", "Al", "As", "As", "As", "As", "As", "As", "Ga", "Ga", "Ga", "Ga", "Ga", "Ga", "As", "As", "As", "As", "As", "As", "Al", "Al", "Al", "Al", "Al", "Al", "As", "As", "As", "As", "As", "As", "Ga", "Ga", "Ga", "Ga", "Ga", "Ga", "As", "As", "As", "As", "As", "As", "Al", "Al", "Al", "Al", "Al", "Al", "As", "As", "As", "As", "As", "As", "Ga", "Ga", "Ga", "Ga", "Ga", "Ga", "As", "As", "As", "Hf", "As", "As", "Hf", "Hf", "Hf", "Hf", "As", "Os", "Os", "Os", "Hf", "Hf", "Hf", "Hf", "Hf", "Os", "Os", "Os", "Os", "Os", "Hf", "Hf", "Hf", "Hf", "Hf", "Os", "Os", "Os", "Os", "Os", "Hf", "Hf", "Hf", "Hf", "Hf", "Os", "Os", "Os", "Os", "Os", "Hf", "Hf", "Hf", "Hf", "Hf"], "cartesian_positions_angstrom": [[-3.836, -10.906, -15.512], [-3.831, -1.336, -15.508], [-7.823, -8.518, -15.484], [-7.826, -3.699, -15.525], [-3.874, -6.1, -15.401], [-1.164, -1.272, -14.616], [-9.189, -10.968, -14.575], [-9.238, -6.112, -14.601], [-5.15, -8.547, -14.488], [-5.158, -3.671, -14.535], [-6.585, -1.29, -13.799], [-6.573, -10.949, -13.794], [-2.506, -3.704, -13.813], [-10.55, -8.556, -13.787], [-6.722, -6.113, -13.508], [-7.914, -8.713, -12.805], [-7.913, -3.538, -12.828], [-3.835, -1.414, -12.789], [-3.867, -10.897, -12.823], [-3.719, -6.048, -12.62], [-5.656, -4.116, -11.482], [-5.681, -7.948, -11.483], [-5.971, -11.886, -11.426], [-5.873, -0.163, -11.474], [-10.095, -8.084, -11.348], [-2.091, -3.938, -11.346], [-5.969, -2.095, -9.972], [-5.993, -9.949, -9.944], [-10.077, -10.123, -9.968], [-2.05, -1.906, -9.951], [-2.009, -6.018, -9.923], [-5.996, -6.031, -9.978], [-8.042, -10.017, -8.56], [-8.024, -2.026, -8.58], [-8.01, -6.02, -8.551], [-4.016, -1.984, -8.475], [-4.015, -10.068, -8.489], [-4.017, -6.027, -8.487], [-8.047, -8.025, -7.111], [-8.038, -4.013, -7.117], [-8.032, -12.017, -7.088], [-8.029, -0.034, -7.096], [-4.002, -4.016, -7.075], [-4.001, -8.035, -7.079], [-10.031, -8.028, -5.662], [-1.996, -4.017, -5.667], [-6.03, -8.034, -5.683], [-6.03, -4.012, -5.681], [-10.04, -12.04, -5.67], [-6.021, -12.05, -5.672], [-10.037, -10.037, -4.256], [-2.007, -6.022, -4.256], [-6.022, -10.037, -4.256], [-6.022, -6.022, -4.256], [-6.022, -2.007, -4.256], [-2.007, -2.007, -4.256], [-8.029, -10.037, -2.844], [-8.029, -6.022, -2.844], [-4.015, -10.037, -2.844], [-4.015, -6.022, -2.844], [-4.015, -2.007, -2.844], [-8.029, -2.007, -2.844], [-8.029, -8.029, -1.422], [-8.029, -4.015, -1.422], [-4.015, -8.029, -1.422], [-4.015, -4.015, -1.422], [-8.029, -12.044, -1.422], [0.0, 0.0, -1.422], [-10.037, -8.029, 0.0], [-2.007, -4.015, 0.0], [-6.022, -8.029, 0.0], [-6.022, -4.015, 0.0], [-10.037, -12.044, 0.0], [-6.022, -12.044, 0.0], [-10.037, -10.037, 1.411], [-2.007, -6.022, 1.411], [-6.022, -10.037, 1.411], [-6.022, -6.022, 1.411], [-6.022, -2.007, 1.411], [-2.007, -2.007, 1.411], [-8.029, -10.037, 2.822], [-8.029, -6.022, 2.822], [-4.015, -10.037, 2.822], [-4.015, -6.022, 2.822], [-4.015, -2.007, 2.822], [-8.029, -2.007, 2.822], [-8.029, -8.029, 4.245], [-8.029, -4.015, 4.245], [-4.015, -8.029, 4.245], [-4.015, -4.015, 4.245], [-8.029, -12.044, 4.245], [0.0, 0.0, 4.245], [-10.036, -7.979, 5.679], [-1.994, -4.041, 5.666], [-6.041, -8.017, 5.692], [-6.034, -4.027, 5.666], [-10.042, -12.017, 5.64], [-6.007, -12.06, 5.672], [-6.051, -1.978, 7.026], [-1.911, -2.043, 7.069], [-6.032, -10.049, 7.075], [-10.08, -10.002, 7.035], [-6.065, -6.014, 7.141], [-9.991, -6.0, 7.164], [-3.99, -2.079, 8.34], [-8.093, -10.168, 8.486], [-4.024, -5.947, 8.514], [-7.975, -2.059, 8.531], [-4.022, -10.022, 8.503], [-8.017, -5.901, 8.668], [-8.018, -8.083, 9.718], [-4.416, -3.934, 9.922], [-4.351, -0.218, 9.835], [-4.049, -7.984, 9.859], [-0.315, -0.058, 9.874], [-6.928, -3.435, 10.54], [-9.96, -8.172, 11.421], [-6.194, -0.968, 11.492], [-5.962, -7.789, 11.506], [-8.217, -5.689, 11.6], [-2.906, -0.065, 11.8], [-2.427, -4.127, 11.575], [-4.076, -11.363, 12.52], [-7.872, -9.504, 12.553], [-4.152, -2.472, 12.647], [-3.811, -6.498, 12.703], [-6.211, -4.453, 13.167], [-9.223, -11.684, 13.506], [-5.218, -9.273, 13.567], [-9.24, -6.954, 13.61], [-6.592, -6.952, 14.306], [-10.586, -9.283, 14.283], [-6.56, -11.774, 14.418], [-2.307, -4.409, 14.345], [-6.703, -1.961, 14.308], [-3.904, -11.673, 15.221], [-3.88, -2.097, 15.236], [-7.903, -9.334, 15.265], [-3.827, -6.848, 15.277], [-7.875, -4.473, 15.259], [-5.142, -4.477, 16.017], [-1.2, -2.056, 16.14], [-9.254, -11.689, 16.185], [-5.219, -9.286, 16.226], [-9.204, -6.91, 16.252], [-6.568, -2.052, 17.018], [-6.564, -11.703, 17.094], [-10.577, -9.304, 17.092], [-6.543, -6.902, 17.094], [-2.523, -4.472, 17.053], [-3.893, -6.884, 18.027], [-7.864, -4.469, 17.974], [-3.901, -2.069, 17.988], [-3.896, -11.701, 18.019], [-7.905, -9.305, 18.032], [-5.23, -4.483, 18.875], [-1.221, -2.064, 18.889], [-9.25, -11.71, 18.936], [-5.242, -9.279, 18.975], [-9.249, -6.883, 18.971], [-10.61, -9.314, 19.824], [-6.566, -6.875, 19.831], [-2.572, -4.458, 19.778], [-6.579, -2.076, 19.809], [-6.584, -11.699, 19.826]]}}], "notes_on_the_results": {"notes": ["in cells 1 and 2 the two interfaces together are rich in the semiconductor's anions, as the search could choose among a face's endings and add atoms; a real contact with fewer to draw on could have another barrier", "in 1 of its 2 cells the two crystals have mixed, so the interface isn't abrupt: the barrier there is that of the mixed layer found, and not of the contact's own crystal and face, and the interface energy includes the heat of that reaction, as far as this thin cell and short search let it go", "the search could add or remove atoms at the chemical potentials given, as if from a reservoir, and the interface energy includes what that gained; had the two crystals been their only source, with pure elements left over or the alloy's proportions shifted, the same cells would give 1.87 J/m², or less if those elements reacted in turn", "along (001) this ordered alloy is a stack of pure planes, and the search tried only three of each face's four endings, so which parent compound's layer meets the contact, and a surplus of up to a plane, may come from that limit or from only a slight preference"]}, "run_times": ["structure search with the learned potential PET-MAD, 2 runs (158 to 165 atoms): 742 to 848 s each on 16 vCPUs (AMD EPYC).", "r²SCAN relaxation in our DFT code, 2 runs (158 to 165 atoms): 553 to 936 s each on 16 vCPUs (AMD EPYC).", "r²SCAN single point in our DFT code (158 atoms): 977 s on 60 vCPUs (AMD EPYC).", "r²SCAN single point in our DFT code (165 atoms): 152 s on 60 vCPUs (Intel Xeon)."]}